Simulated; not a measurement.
{"formula": "CaGa2P2", "space_group": "R-3m", "property": "refractive index and optical absorption", "method": {"name": "r²SCAN by independent particles, moved to HSE06's gap, without excitons, local fields, phonons or spin–orbit coupling", "program": "dft", "known_error": "In our tests on 54 crystals with direct gaps over 1.2 eV, it missed the refractive index measured below the gap by 3% on average, while Abbe numbers were about a quarter too high, and absorption near the edge was often only half the measured."}, "notes": ["Coordinates of k are in the reciprocal axes of the conventional cell."], "caution": "Some of these results are doubtful; see the notes after them.", "values": {"refractive_index_at_long_wavelengths": 3.2, "electronic_permittivity": 10.3, "refractive_index_at_589_nm": 3.77, "refractive_index_at_589_nm_by_polarisation": {"across c": 3.63, "along c": 4.03}, "birefringence_at_long_wavelengths": 0.124, "birefringence_at_589_nm": 0.403, "abbe_number": null, "onset_of_direct_absorption_at_1_per_μm_eV": 1.73, "onset_above_band_gap_eV": 1.05, "onset_of_direct_absorption_at_10_per_μm_eV": 2.52, "direct_absorption_at_589_nm_per_μm": 3.0, "efficiency_of_an_ideal_solar_cell_0.5_μm_thick_by_direct_absorption_percent": 8.7}, "structure": {"cell": {"a": 3.849, "c": 24.508}, "sites": [["Ca", "3a", 0, 0, 0], ["Ga", "6c", 0, 0, 0.4503], ["P", "6c", 0, 0, 0.2563]], "relaxed_in": "r²SCAN", "starting_structure": "a guess, made by putting other elements into another crystal's structure, and relaxing or resizing it with learned potentials"}, "ground_state": {"method": "r²SCAN", "program": "dft", "energy_above_hull_meV_per_atom": 0, "magnetic_order": "none"}, "notes_on_the_results": {"notes": ["Every transition is moved up by 0.28 eV, which makes the least direct gap 1.38 eV, as in HSE06. The band gap in HSE06 is 0.68 eV, and without phonons nothing is absorbed between the two.", "The transition across r²SCAN's least direct gap, at the zone-boundary point k = (0, 0, 1.5), is allowed: its Kane energy 2|p|²/m is 2.29 eV, as a mean over polarisations (0.00 across c and 6.9 along c).", "Direct absorption that is under 1 per μm, but can still matter in a thick piece, begins at the least direct gap of 1.38 eV.", "Some polarisation reaches 1 per μm at 1.47 eV, and at 2.04 eV all of them do, a spread of 0.58 eV. By axis, it is first reached at 2.04 eV across c and 1.47 eV along c.", "Up to 8 eV, the mean ε₂, smoothed by 0.1 eV, has peaks of 19 at 4.0 eV and 20 at 4.7 eV.", "Light of 589 nm lies above the direct gap, so the index there is the real part of a complex one, which we haven't tested and which can change fast with the wavelength. The mean index rises by 0.4472 from 656 to 486 nm, for an Abbe number of 6.2, which doesn't count, since the crystal absorbs at or near those wavelengths.", "Sunlight (AM1.5G) offers 61.0 mA/cm² above the band gap of 0.68 eV, of which a film 500 nm thick on a mirror, with no reflection at its front, absorbs 24.5 by direct transitions. With only the radiative loss of a perfect absorber with that gap, a film's efficiency would be 8.7%. With so indirect a gap a real film also absorbs with a phonon's help, as silicon does, and could be far more efficient.", "The onsets share the error of HSE06's gap. In our tests on 27 semiconductors to which it gave under 1 eV, HSE06 missed the measured gap by 0.2 eV on average.", "The remaining notes are on the crystal's structure and ground state.", "In r²SCAN, a gap as narrow as this crystal's is often half the real one, or less."]}, "run_times": {"this_property": ["HSE06 single point with band energies (5 atoms, 196 k-points, bands at 2 k-points): 15 s on 16 vCPUs (AMD EPYC).", "r²SCAN single point with independent-particle optics (5 atoms, 432 k-points, 49 bands, k·p interpolation between the k-points): 30 s on 4 vCPUs (AMD EPYC).", "r²SCAN single point with independent-particle optics (5 atoms, 432 k-points, 1 k-point for the optics, 13 empty bands): 7 s on 4 vCPUs (AMD EPYC).", "Together these used 6.5 vCPU-minutes."]}}